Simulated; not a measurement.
{"formula": "Ca2Si", "space_group": "Pnma", "property": "elastic stiffness", "method": {"name": "r²SCAN, from the stresses under strains of about 1% with the atoms relaxed, at 0 K", "program": "dft", "known_error": "In our tests of r²SCAN on semiconductors and insulators without moments, the bulk modulus was typically 6% from the measured one (167 crystals), and the shear modulus 4%, mostly too high (57)."}, "notes": ["The constants are the independent ones, in Voigt's notation, with x along a and y in the plane of a and b.", "The first three moduli are a polycrystal's, as Hill's means of Reuss's and Voigt's bounds, and they give the sound speeds and the Debye temperature. The hydrostatic bulk modulus is a single crystal's, in the limit of zero pressure. The minimum conductivity is Cahill's estimate of what vibrations alone would carry in the same solid fully disordered, at high temperature, and isn't the crystal's.", "An elastically stable crystal can still have unstable vibrations."], "values": {"bulk_modulus_GPa": 39.0, "shear_modulus_GPa": 24.2, "young_modulus_GPa": 60.1, "poisson_ratio": 0.24, "elastically_stable": true, "elastic_constants_GPa": {"C11": 55.5, "C12": 23.1, "C13": 20.1, "C22": 76.8, "C23": 32.6, "C33": 75.1, "C44": 21.8, "C55": 22.5, "C66": 35.5}, "density_g_per_cm3": 2.18, "hydrostatic_bulk_modulus_GPa": 38.2, "bulk_modulus_bounds_GPa": [38.2, 39.9], "shear_modulus_bounds_GPa": [23.6, 24.7], "universal_anisotropy_index": 0.29, "bulk_over_shear_modulus": 1.62, "young_moduli_along_x_y_z_GPa": [46.8, 58.5, 59.1], "linear_compressibilities_along_x_y_z_per_TPa": [12.9, 6.08, 7.23], "longitudinal_sound_speed_km_per_s": 5.72, "transverse_sound_speed_km_per_s": 3.33, "mean_sound_speed_km_per_s": 3.7, "debye_temperature_K": 364, "minimum_lattice_thermal_conductivity_W_per_m_K": 0.76}, "measured": ["Measured: density 2.12 g/cm³ (X-ray density).", "Measured: density 2.17 g/cm³ (PbCl2 type)."], "structure": {"cell": {"a": 7.619, "b": 4.815, "c": 9.007}, "sites": [["Ca", "4c", 0.0194, 0.25, 0.1776], ["Ca", "4c", 0.1537, 0.25, 0.5751], ["Si", "4c", 0.2534, 0.25, 0.8958]], "relaxed_in": "r²SCAN", "starting_structure": "a calculated one from the Materials Project"}, "ground_state": {"method": "r²SCAN", "program": "dft", "energy_above_hull_meV_per_atom": 0, "magnetic_order": "none"}, "notes_on_the_results": {"notes": ["The remaining notes are on the crystal's structure and ground state.", "At its size, the gap in r²SCAN is typically 20 to 40% too narrow, by our tests, and can be under half the real one."]}, "run_times": {"this_property": ["r²SCAN relaxation in a fixed cell for the elastic constants, 7 runs (12 atoms, 168 k-points): from 12 s (2 steps) to 20 s (4 steps) on 16 vCPUs (AMD EPYC), summing to 1.9 min."]}}